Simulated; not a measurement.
{"formula": "Cs4KPu3Cl12", "space_group": "Im-3m", "property": "relaxed structure and formation energy", "method": {"name": "r²SCAN+U (U = 1 eV on Pu)", "program": "dft", "known_error": "On 18 oxides and halides of Np and Pu in our tests, each left out of the fit of its elements' energies, it missed measured formation enthalpies by 0.04 eV per atom on average, but, partly against estimated enthalpies, it put some halides 0.05 to 0.27 too low."}, "notes": ["A learned potential took the relaxation's first steps, and DFT finished it. No distortion of lower symmetry was looked for, except any that an order of spins or orbitals brings, so the crystal may be unstable against one.", "The values with spin–orbit coupling rest on a further run, with no atom moved and the spins started along c. All the others leave it out.", "The hull is built from a list of measured and predicted phases of these elements, in the same method. Most of those were relaxed by a learned potential and then loosely by DFT, which in a few left the potential's cell as it was.", "The energies of the metals with a U, and of O₂, F₂ and Cl₂, each have a shift that is fitted to measured formation enthalpies.", "The density takes Pu's mass number as 244.", "The states at the Fermi level are averaged over about 0.1 eV.", "A label such as Cl1 counts that element's sites, in the structure's order.", "The formation energy is relative to bcc Cs, bcc K, Pu's fitted energy and Cl₂'s fitted energy.", "Our list of phases has no other structure of this formula, so none was compared.", "In our tests, r²SCAN+U put plutonium's dihalides, Pu₂Cl₅ and Pu₂Br₅ 40 to 110 meV per atom below mixtures of the metal and the trihalide. That is doubtful, since a study of the phase diagram of Pu and PuCl₃ found no lower chloride (Los Alamos report LADC-5728).", "The moments on plutonium are the spins alone, without the orbital moment, which opposes the spin and is usually as large or larger. The real moments on plutonium, and their order, may be quite different, and in many such metals they vanish. With five 5f electrons plutonium's real moment is about 1 μB at most, and with six it is zero, so a larger spin here doesn't mean a larger real moment.", "Plutonium has no stable isotope, so this crystal is radioactive.", "The formation energy isn't corrected for spin–orbit coupling.", "r²SCAN+U can choose the wrong magnetic order, or give one to a crystal that really has none."], "caution": "Some of these results are doubtful; see the notes after them.", "structure": {"cell": {"a": 11.333}, "sites": [["Cs", "8c", 0.25, 0.25, 0.25], ["K", "2a", 0, 0, 0], ["Pu", "6b", 0, 0.5, 0.5], ["Cl", "12d", 0.25, 0, 0.5], ["Cl", "12e", 0.2591, 0, 0]], "relaxed_in": "r²SCAN+U (U = 1 eV on Pu)", "before_relaxation": {"source": "a calculated one from the Alexandria database", "space_group": "Im-3m", "cell": {"a": 11.361}, "sites": [["Cs", "8c", 0.25, 0.25, 0.25], ["K", "2a", 0, 0, 0], ["Pu", "6b", 0, 0.5, 0.5], ["Cl", "12d", 0.25, 0, 0.5], ["Cl", "12e", 0.2608, 0, 0]]}}, "values": {"formation_energy_eV_per_atom": -2.335, "energy_above_hull_meV_per_atom": 3, "band_gap_eV": 0.0, "states_at_fermi_level_per_eV_per_atom": 0.48, "unenhanced_sommerfeld_coefficient_mJ_per_K2_per_mol_of_atoms": 1.12, "density_g_per_cm3": 3.94, "volume_Å3_per_atom": 36.39, "magnetic_order": "ferromagnetic", "kind_of_order_is_decided_in_this_method": true, "net_moment_μB_per_formula_unit": 17.0, "band_gap_with_spin_orbit_eV": 0.0, "states_at_fermi_level_with_spin_orbit_per_eV_per_atom": 0.51, "dimensions_of_bonding": 3, "is_polar": false, "nearest_neighbours_Å": {"Pu–Cl": 2.73, "K–Cl": 2.94, "Cs–Cl": 4.01}, "neighbours": {"Cs": "12 Cl at 4.01 Å [CsCl₁₂ cuboctahedron]", "K": "6 Cl at 2.94 Å [KCl₆ octahedron]", "Pu": "6 Cl (2 at 2.73 and 4 at 2.83 Å) [PuCl₆ octahedron]", "Cl1": "2 Pu at 2.83 Å (180° apart) and 4 Cs at 4.01 Å", "Cl2": "1 Pu at 2.73 Å, 1 K at 2.94 Å and 4 Cs at 4.01 Å"}, "lowest_mixture_of_other_formulas": [{"formula": "Cs3PuCl6", "space_group": "C2/c", "share_of_atoms": 0.542, "formation_energy_eV_per_atom": -2.399, "structure_is_by_analogy": true}, {"formula": "Cs3Pu4Cl12", "space_group": "Im-3", "share_of_atoms": 0.237, "formation_energy_eV_per_atom": -2.348, "structure_is_from": "Alexandria"}, {"formula": "K2PuCl5", "space_group": "Pnma", "share_of_atoms": 0.2, "formation_energy_eV_per_atom": -2.403, "structure_is_from": "the Materials Project"}, {"formula": "Pu", "share_of_atoms": 0.021}], "energy_above_that_mixture_meV_per_atom": 3}, "notes_on_the_results": {"notes": ["Through its 6 Cl, Pu shares corners with 4 Pu (Pu–Cl–Pu 180°). That count leaves out Cs and K.", "The lowest calculated mixture of competing phases rests on the fitted energy of Pu, with which that metal's compounds can be off by 1 eV for each of its atoms. Alloys and other metal-rich compounds of Pu are left out in r²SCAN+U, and one of them might lower the mixture.", "An order of the f orbitals shifts atoms by up to 0.06 Å, which is averaged out in the structure that is given.", "Occupations of the f shells' natural orbitals, out of 1 for each spin, with U = 1 eV on Pu: Pu, majority 1.00 × 2, 0.99 × 3, 0.67, 0.04 and minority 0.03, 0.02 × 2, 0.01 × 3, 0.00. These 5f orbitals are found without spin–orbit coupling, which would mix them, so the real states are combinations of them.", "The electrons with a U may settle in several states, and this is the lowest that a search found in this cell. The orbitals with a U have less symmetry than the starting structure, and the atoms were free to follow.", "Its Fermi level lies about 0.2 eV above a gap of about 0.6 eV, with 2 electrons between them for every 20 atoms, and about 0.1 eV below a gap of about 0.8 eV, with 1 hole between them for every 20 atoms.", "The crystal comes out as a metal with its U, which suits insulators: a U favours moments, and an order of charges or orbitals that would open a gap can be missed."]}, "run_times": {"relaxation_and_ground_state": ["The learned potential PET-OMat, first guess at the structure, which DFT may not use (20 atoms): 7 s on 4 vCPUs (AMD EPYC).", "r²SCAN+U single point, 8 runs (20 atoms, spin-polarised): from 66 s (3×3×3 k-mesh) to 5.6 min (16 k-points) on 4 vCPUs (Intel Xeon), summing to 21 min.", "r²SCAN+U single point, 9 runs (spin-polarised, light settings): from 48 s (20 atoms, 45 k-points) to 5.1 min (40 atoms, 32 k-points) on 16 vCPUs (Intel Xeon), summing to 17 min.", "r²SCAN+U search for the lowest filling of the orbitals, 3 runs (20 atoms, spin-polarised, light settings): from 80 s (4 k-points) to 14 min (2×2×2 k-mesh) on 4 vCPUs (Intel Xeon), summing to 18 min.", "r²SCAN+U relaxation, 6 runs (spin-polarised): from 1.7 min (20 atoms, 5×5×5 k-mesh, 2 steps) to 18 min (40 atoms, 90 k-points, 3 steps) on 16 vCPUs, summing to 54 min.", "r²SCAN+U single point with band energies, 2 runs (20 atoms, 180 k-points, spin-polarised): 70 s (bands at 8 k-points) and 88 s (bands at 66 k-points) on 16 vCPUs (AMD EPYC).", "r²SCAN+U single point with density of states (20 atoms, 3×3×3 k-mesh, 6×6×6 k-mesh for the density of states, spin-polarised): 2.0 min on 16 vCPUs (Intel Xeon).", "r²SCAN+U+SOC single point with density of states (20 atoms, 3×3×3 k-mesh, 6×6×6 k-mesh for the density of states): 17 min on 32 vCPUs (Intel Xeon).", "Together these used 32 vCPU-hours."]}}